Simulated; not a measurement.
{"step": "TiI2* → TiI* + I*", "face": "Al₃Ti(110)", "about": "Part of a network of reactions for the thermal atomic layer deposition of Al3Ti on itself. The slab was cut from the crystal at rev-vdW-DF2's lattice (a = 3.833, c = 8.610 Å), and is 8.1 Å thick, with its lowest 57% of atoms held and Al outermost. In rev-vdW-DF2 it had the lowest surface energy of 23 endings of 9 low-index faces that aren't polar, each in its smallest cell, at chemical potentials midway between those of the film's equilibria with its two neighbouring solids. In rev-vdW-DF2's tests of this slab with Cl, CO and an adatom, a finer k-mesh than the energies' moved an energy of adsorption by up to 0.03 eV (1.9%), a wider cell (where the site was the same) by 0.007 eV (0.5%), and more held layers by 0.07 eV (4.5%), where the percentages are of those energies' mean size.", "method": "Plane-wave PAW DFT in our DFT code. rev-vdW-DF2 made the structures and vibrations, from starts that learned potentials proposed, and r²SCAN+rVV10, optB88-vdW and RPBE are single points on those structures. optB88-vdW is close kin to rev-vdW-DF2, so their agreement shows little, and RPBE has no dispersion, so it binds large fragments too weakly. A star marks what is adsorbed. Each fragment is alone in its cell on a clean face, where a film that grows is crowded and rough. Energies are electronic, with no zero-point energy unless they say so. The slab is Al66Ti18, with its lowest 48 atoms held, in a cell of 1.40 nm² by 25 Å, with a dipole correction. Its k-mesh is 2×2 shifted for structures and 3×3 shifted for energies, which are extrapolated from a Gaussian smearing of 0.2 eV. Each energy had a search for lower electronic states. rev-vdW-DF2's also tested for a magnet, and the other methods have spin only where it found one. Wavenumbers are with the slab held still, so by the reduced mass the stretch of a bond to one of its atoms is too low, by up to about half where that atom is much the lighter. Reactants and products are each at their lowest found, and apart, from runs that aren't among those timed here. Atoms count as bonded within 1.22 times the sum of their covalent radii plus 0.1 Å, and hollows of different stacking aren't told apart.", "search": "The learned potential PET-MAD began 18 scans and 40 guesses with the bonds half made, and refined the lowest, which it also tried at 24 other places. Another learned potential climbed from 32 copies of the lowest tops. DFT tried 4 of the lowest paths, and a lower one may exist. Moves between sites and conformers are taken to be faster than the step. One calculator jumped between all these structures, which is the likely cause of any warning on its trajectory's energy.", "known_errors": ["Against 15 barriers of small molecules on Ru, Rh, Ir and NiAl, derived from measurements (three are those of functionals that match molecular beams, one of them RPBE), the mean absolute error was 0.41 eV (46% of the mean size) in rev-vdW-DF2, 0.50 (55%) in r²SCAN+rVV10, 0.35 (39%) in optB88-vdW and 0.16 (18%) in RPBE. On average rev-vdW-DF2 put the 7 from the gas 0.56 eV (77%) too low, the 5 splittings on the surface 0.29 eV (31%) too low and the 3 recombinations 0.28 eV (22%) too high. In rev-vdW-DF2, 29 differences between them of over 0.2 eV (0.87 on average) were 58% off, and 86% had the right sign. So rev-vdW-DF2 missed our pass mark (0.2 eV and 25%, with differences under 50% off and 85% right in sign). RPBE met it. Trends between faces are barely tested. No measured case had a halogen, a precursor or a large ligand, or was on Mo or a silicide.", "In all 26 whole reactions that were checked against tabulated enthalpies (of metal halides, carbonyls and RuO₄), all four methods put the way from the gaseous precursor to the film too far uphill, by a mean 1.6 to 1.9 eV a molecule (47% to 57% of the mean size). Their spread doesn't show this error, and how it's shared among the steps is unknown.", "A random 162 steps were searched again on PET-MAD alone, about three times as hard and from another seed. In rev-vdW-DF2 its top was over 0.1 eV lower (about 14% of a typical barrier) in 24, and that much higher in 11. Only 10 of the lower ones were converged saddles that lead to the products, and those were at most 0.5 eV lower.", "As a test of the program alone, VASP made r²SCAN+rVV10 single points on the same structures for 1099 steps of smaller fragments without spin. Its barriers differed from our DFT code's by a mean 0.004 eV (0.6% of their mean size), and by at most 0.03."], "outcome": "The top is a saddle that was converged on DFT's forces, with a negative curvature along its mode. DFT relaxations from its two sides gave the structures before and after it. Those could stop at 0.05 eV/Å, so either may be a shelf and no true minimum.", "top_above_the_reactants_eV": {"rev-vdW-DF2": 0.68, "r²SCAN+rVV10": 0.68, "optB88-vdW": 0.65, "RPBE": 0.6, "range": "0.08 eV, 12% of their mean size (0.03 eV without RPBE)"}, "reaction_energy_eV": {"rev-vdW-DF2": 0.56, "r²SCAN+rVV10": 0.5, "optB88-vdW": 0.55, "RPBE": 0.33, "range": "0.23 eV, 47% of their mean size (0.06 eV without RPBE)", "signs": "agree"}, "rates": {"about": "By transition-state theory, at kT/h over the highest in free energy of the top and the two sides, with no tunnelling, diffusion or count of equivalent paths. Where two fragments meet, a constant is per site, and is to be multiplied by both coverages. The adsorbate's atoms vibrate harmonically on a rigid slab, with imaginary modes and those under 50 cm⁻¹ raised to that, which understates the entropy of what is loosely bound.", "°C": [200, 300, 400], "forward": {"rev-vdW-DF2_zero_point_change_to_the_top_eV": -0.01, "rev-vdW-DF2_prefactor_over_the_top_at_300_°C_per_s": "1.5e+12", "log10_rate_constant_per_s": {"rev-vdW-DF2": [5.0, 6.2, 7.1], "r²SCAN+rVV10": [5.0, 6.2, 7.1], "optB88-vdW": [5.3, 6.5, 7.3], "RPBE": [5.9, 7.0, 7.8], "range": [0.9, 0.8, 0.7], "range_without_RPBE": [0.3, 0.3, 0.2]}}, "backward": {"rev-vdW-DF2_zero_point_change_to_the_top_eV": -0.01, "rev-vdW-DF2_prefactor_over_the_top_at_300_°C_per_s": "1.7e+12", "log10_rate_constant_per_s": {"rev-vdW-DF2": [11.0, 11.2, 11.4], "r²SCAN+rVV10": [10.3, 10.7, 10.9], "optB88-vdW": [11.3, 11.4, 11.6], "RPBE": [9.5, 10.0, 10.3], "range": [1.8, 1.4, 1.3], "range_without_RPBE": [1.0, 0.7, 0.7]}}}, "in_rev-vdW-DF2": {"apart": {"TiI2*": "Ti to 4 Al and 1 Ti; I to 1 Al (×2)", "TiI*": "Ti to 5 Al", "I*": "I to 2 Al"}, "along_the_path": {"before": {"eV_against_the_top_on_the_structures_mesh": -0.55, "parting_Ti1–I3_Å": 2.75, "bonded": "Ti to 4 Al and 1 Ti; I to 1 Al (×2)"}, "top": {"eV_against_the_top_on_the_structures_mesh": 0.0, "parting_Ti1–I3_Å": 4.71, "bonded": "Ti to 5 Al and 1 Ti; I to 1 Al (×2)"}, "after": {"eV_against_the_top_on_the_structures_mesh": -0.13, "parting_Ti1–I3_Å": 5.72, "bonded": "Ti to 5 Al and 1 Ti; I to 1 Al; I to 2 Al"}}, "at_the_top": {"bonds_to_the_slab_Å": {"Ti1–Ti(s)": [2.51], "Ti1–Al(s)": [2.75, 2.77, 2.87, 2.92, 3.28], "I2–Al(s)": [2.92], "I3–Al(s)": [2.62]}, "own_bonds_Å": {"Ti1–I2": 2.7}, "bader_charge_e": -0.51, "bader_charges_e": {"Ti1": 0.78, "I2": -0.59, "I3": -0.7}, "work_function_eV": {"clean": 4.3, "with_it": 4.69}, "d_band_centre_of_the_bonded_atoms_when_clean_eV": 1.23, "moment_of_the_cell_μB": 1.26, "largest_move_of_a_slab_atom_Å": 0.17, "wavenumbers_cm-1": "19i 19 21 41 75 116 124 180 246", "structure_Å": "Ti1 0.00 0.00 1.13; I2 1.64 -1.28 2.86; I3 -3.98 -1.92 2.77; Ti(s) 0.29 -0.03 -1.36; Al(s) -2.44 0.00 -1.06; Al(s) 1.58 2.14 0.05; Al(s) -1.11 -2.24 -0.05; Al(s) -1.15 2.27 0.09; Al(s) 1.64 -2.17 0.07; Al(s) -3.80 -2.16 0.17"}}, "doubts": ["Some of these results are doubtful; see the notes after them."], "notes_on_the_results": {"doubts": ["The top had the program's warning on its electronic state: unconfirmed state."]}, "run_times": ["a search for a fragment's poses with the learned potential PET-MAD (87 atoms): 354 s on 16 vCPUs (AMD EPYC).", "a search for a step's saddles with the learned potential PET-MAD (87 atoms): 960 s on 16 vCPUs (AMD EPYC).", "rev-vdW-DF2 search for a saddle and its ends in our DFT code, with the learned potential PET-MAD choosing the steps, 2 runs (87 atoms): 3,207 to 3,526 s each on 16 vCPUs (Intel Xeon).", "rev-vdW-DF2 relaxation of a slab in our DFT code (84 atoms): 22 s on 16 vCPUs (AMD EPYC).", "rev-vdW-DF2 single point on a slab in our DFT code, with a search for lower electronic states, 3 runs (84 to 87 atoms): 16 to 228 s each on 16 vCPUs (AMD EPYC).", "r²SCAN+rVV10 single point on a slab in our DFT code, with a search for lower electronic states, 2 runs (84 to 87 atoms): 87 to 2,925 s each on 16 vCPUs (AMD EPYC, Intel Xeon).", "optB88-vdW single point on a slab in our DFT code, with a search for lower electronic states, 2 runs (84 to 87 atoms): 23 to 183 s each on 16 vCPUs (AMD EPYC).", "RPBE single point on a slab in our DFT code, with a search for lower electronic states, 2 runs (84 to 87 atoms): 21 to 126 s each on 16 vCPUs (AMD EPYC).", "searches for saddles and their ends with a learned potential, and not DFT (87 atoms): 23 s on one shared H100.", "rev-vdW-DF2 force constants of an adsorbate by finite differences in our DFT code (87 atoms): 379 s on 16 vCPUs (AMD EPYC)."]}